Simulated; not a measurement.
{"formula": "Ba2DySbO6", "space_group": "Fm-3m", "property": "point defect", "of": {"defect": "Sb on Dy's site"}, "method": {"name": "r²SCAN supercell at one k-point, searched from several starting structures in PBEsol, corrected for its size, and set against HSE06's band edges", "program": "VASP 6.6.1, with our DFT code for the band edges and the permittivity, and pydefect 0.10.1 for the correction"}, "notes": ["Only the nearest neighbours are listed, so longer bonds may be left out.", "The remaining notes are on the crystal's structure and ground state.", "Dy is calculated as trivalent, with its 4f electrons held in the core, so their moment and levels are left out. Its PAW file is pslibrary's, regenerated with an added f projector that was set by agreement with VASP.", "The gap in r²SCAN is usually too narrow, but the 4f levels that are left out, above all Pr's and Tb's, can really lie inside a wide gap, and make the real one narrower still.", "The ground state's values with spin–orbit coupling are our DFT code's without it, plus the changes that VASP finds in r²SCAN, since our DFT code can't add it with our PAW files that hold 4f electrons in the core."], "caution": "Some of these results are doubtful; see the notes after them.", "structure": {"cell": {"a": 8.434}, "sites": [["Ba", "8c", 0.25, 0.25, 0.25], ["Dy", "4a", 0, 0, 0], ["Sb", "4b", 0.5, 0.5, 0.5], ["O", "24e", 0.2639, 0, 0]], "relaxed_in": "r²SCAN", "starting_structure": "a measured one from the Crystallography Open Database"}, "values": {"stable_charges": null, "transition_levels": null, "formation_energy_with_fermi_level_at_valence_band_top_eV": null, "formation_energy_with_fermi_level_in_mid_gap_eV": null}, "ground_state": {"method": "r²SCAN", "program": "our DFT code", "energy_above_hull_meV_per_atom": 0, "magnetic_order_without_4f_moments": "none"}, "notes_on_the_results": {"notes": ["Charges from +2 to −4 were calculated, in a supercell of 60 atoms whose images lie 10.3 Å apart. There, at one mean-value k-point, away from Γ, VASP relaxed 22 defect structures with PBEsol, and then, with r²SCAN, the best at each charge that the defect held. A relaxation stops, often at its first step in the second functional, once it is predicted to gain under 4 meV more in the first or 8 meV in the second, and that gain is counted. One that runs out of steps may have up to 50 meV left. The size correction (after Kumagai and Oba) uses a static permittivity of 22.", "The band edges are HSE06's, by our DFT code, 5.6 eV apart. Aligned by the mean electrostatic potential, HSE06's valence-band top lies 0.79 eV below r²SCAN's, and its conduction-band bottom 0.27 eV above r²SCAN's, whose gap is 4.58 eV with the supercell's settings. These values leave out spin–orbit coupling, which hardly changes the ground state's gap. The 4f electrons of Dy are held in the core, so any band edge, level or trapping that they would bring is left out. Unless it is said below, a deep level stays put while those edges move, so its depth changes by that edge's shift.", "The defect's levels aren't settled, since at a charge of −3 and −4 the whole cell rearranged. Started from the same rearrangement, the perfect supercell gains nothing that matters in PBEsol, so the rearrangement is the defect's own, and reaches too far for this cell.", "The study goes on without counting those runs of the defect, so none of the numbers below is settled. That leaves no calculated state at a charge of −3 and −4, though one there may be stable. It may lie far lower, so any formation energy below may be far too high, and any charge beyond those that were calculated is a guess. As the Fermi level rises through the gap, the defect's charge goes from +2 to 0, then −2. (+2/0) lies 2.87 eV above the valence-band top and 2.76 eV below the conduction-band bottom. It takes more than one electron at once (negative U), and there the charge +1 lies 0.33 eV higher. (0/−2) lies 4.73 eV above the valence-band top and 0.91 eV below the conduction-band bottom. It takes more than one electron at once (negative U), and there the charge −1 lies 0.38 eV higher.", "At a charge of +2, it has 6 O at 2.03 Å, where Dy had 6 O at 2.23 Å. At a charge of 0, it has 6 O at 2.21 to 2.24 Å, where Dy had 6 O at 2.23 Å. At a charge of −2, it has 6 O at 1.91 to 2.39 Å, where Dy had 6 O at 2.23 Å.", "Formation energy, not settled: 0.41 eV with the Fermi level in mid-gap (−5.23 eV at the valence-band top and −1.29 eV at the conduction-band bottom), under the conditions of growth that favour the defect most, with chemical potentials, counted from the elements at 0 K, of −0.75 eV for Sb and −7.70 eV for Dy, in equilibrium with solid Ba₄Sb₂O₉ (structure by analogy), solid Ba₂Sb₂O₅ from the Materials Project and solid BaSb₂O₆ from the Materials Project. Under the conditions that favour it least, it costs 4.61 eV more. Where the energy is below zero, the defect would form until it had moved the Fermi level.", "At a charge of +1 the defect can capture an electron from the conduction-band bottom, which frees 3.09 eV. Its luminescence isn't settled, since its levels aren't, so these numbers are only for information. The atoms then move, by 1.3 amu^½ Å in mass-weighted distance, and give 0.89 eV to phonons, so the emission peaks at 2.20 eV. Of that relaxation, 0.36 eV is the correction for the cell's size, mostly for the ions' polarisation beyond it. The motion and its forces are only those within the cell. By the forces that set off that motion, the phonons' mean energy is 70 meV, and so the Huang–Rhys factor is 13. That makes the band 0.59 eV wide at half its height in the cold, and 0.63 eV at 300 K. The two states' parabolas cross 1.4 eV up, which is the classical barrier to capture without light. Any error in HSE06's gap passes into these energies. This capture is at the level (+1/0), 2.55 eV above the valence-band top and 3.09 eV below the conduction-band bottom. That isn't among the levels above, since the state at a charge of +1 misses being stable by 0.33 eV where it comes nearest. In that state, with one unpaired electron, it has 6 O at 2.14 Å, where Dy had 6 O at 2.23 Å.", "At a charge of −3 and −4 at least one starting structure didn't settle, or rearranged the whole cell, and is left out.", "These further numbers aren't settled. States at a charge of −3 and −4 aren't counted, since the whole cell rearranged. If they are counted, then by r²SCAN's own states, at +2, +1, 0, −1, −2, −3 and −4, (−2/−4) lies 0.84 eV below the conduction-band bottom, and the uncounted state at a charge of −3 misses being stable by 0.28 eV."], "on_the_method": {"known_error": "This sort of defect wasn't checked systematically, but donors' levels deeper than 0.1 eV were 0.4 eV from measured ones on average, and anion vacancies' 0.6 eV; formation energies were 0.5 eV off for Schottky and Frenkel pairs, nearly all in halides, and a like calculation of neutral oxygen vacancies was 0.8 eV off."}}, "run_times": {"this_property": ["Our DFT code, r²SCAN single point (10 atoms, 4×4×4 k-mesh): 7 s on 4 vCPUs (Intel Xeon Platinum 8488C).", "Our DFT code, HSE06 single point with band energies (10 atoms, 4×4×4 k-mesh, bands at 1 k-point): 17 s on 16 vCPUs (Intel Xeon).", "Our DFT code, r²SCAN single point with band energies (10 atoms, 5×5×5 k-mesh, bands at 4 k-points): 6 s on 4 vCPUs (Intel Xeon).", "Our DFT code, r²SCAN DFPT Γ-point phonons, permittivity and Born charges with their ground state (10 atoms, 4×4×4 k-mesh, 4×4×4 k-mesh for the field's response in a reduced basis, 8×8×8 k-mesh for the sum of the electric susceptibility): 5.1 min on 4 vCPUs (Intel Xeon 6975P-C).", "pydefect, finite-size charge corrections, 25 runs: 2 to 3 s each on 4 vCPUs (AMD EPYC), summing to 63 s.", "Its runs, timed or not, include those on the perfect crystal, and any on an element, but not those behind its hull of competing phases."]}}